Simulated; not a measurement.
{"formula": "Sr4NiZn3", "space_group": "Pmm2", "property": "orbital make-up of the electronic states", "method": {"name": "r²SCAN, with Löwdin's projections of the states", "program": "our DFT code", "known_error": "In our tests on 61 crystals, our DFT code and VASP agreed within 0.05 eV on a centre and 1 point on a share nine times in ten, but another choice of orbitals often changes a share by 10 to 60% of itself, and typically moves a centre by 0.1 eV, or by 0.3 for an early metal's d and 0.7 for a metal's p."}, "notes": ["Our DFT code projects the states on free atoms' orbitals, made orthogonal by Löwdin's method, and our own script averages over energy, so counts and shares are approximate.", "A shell's centre is the mean energy of the middle 80% of its filled states, over all its element's atoms, and its marks are the means around their 10% and 90% points. Its count includes its share of the bonds, so a formally empty shell has one too.", "In our tests against measurement (in arXiv:1505.05245 and arXiv:2007.11150), r²SCAN put the d states of Zn and Cd 1.6 to 3.2 eV too high.", "Energies are from the Fermi level, and states are counted down to −12 eV, or −17 for Zn 3d. A shell may have gaps between its marks, so its centre is a mean and needn't be a level. Weight in a distant band can pull a mark far out, and the centre too.", "Densities of states are of both spins, and are converged to about 5%, except beside narrow peaks and in dips. Those at the Fermi level are averaged over about 0.1 eV, so beside a steep edge they take in its tail.", "The rest of the states lies in shells that aren't named, such as most elements' outer s, or in no orbital, as between the atoms. Most metals' empty p shells aren't projected on, so their neighbours' counts and shares take in part of that weight.", "The empty d shell of Sr is projected on for the shares, and not for the counts.", "The d shell of Sr is wide enough to take in part of the neighbours' states, so its weight at the Fermi level can be too high."], "values": {"filled_shells": {"Ni 3d": {"electrons_per_atom": 9.2, "centre_eV": -1.32, "lower_mark_eV": -1.8, "upper_mark_eV": -0.9}, "Zn 3d": {"electrons_per_atom": 10.0, "centre_eV": -7.32, "lower_mark_eV": -7.6, "upper_mark_eV": -7.1}}, "states_at_the_fermi_level_per_eV_per_atom": 0.66, "mean_states_per_eV_per_atom_in_ranges_from_the_fermi_level": {"−1.5 to 0 eV": 1.05, "−0.3 to 0 eV": 0.66, "0 to 0.3 eV": 0.73, "0 to 1.5 eV": 0.94}, "shares_at_the_fermi_level_percent": {"Sr 4d": 54, "Ni 3d": 8, "the rest": 38}, "states_at_the_fermi_level_per_eV_per_atom_of_its_element": {"Sr 4d": 0.71, "Ni 3d": 0.4, "Zn 3d": 0.006}}, "structure": {"cell": {"a": 4.43, "b": 4.592, "c": 11.751}, "sites": [["Sr", "1a", 0, 0, 0], ["Sr", "1b", 0, 0.5, 0.4796], ["Sr", "1c", 0.5, 0, 0.7031], ["Sr", "1d", 0.5, 0.5, 0.2089], ["Ni", "1a", 0, 0, 0.3069], ["Zn", "1b", 0, 0.5, 0.7919], ["Zn", "1c", 0.5, 0, 0.3936], ["Zn", "1d", 0.5, 0.5, 0.9073]], "relaxed_in": "r²SCAN", "starting_structure": "a calculated one from the Alexandria database"}, "ground_state": {"method": "r²SCAN", "program": "our DFT code", "energy_above_hull_meV_per_atom": 32, "magnetic_order": "none"}, "notes_on_the_results": {"notes": ["Within 1.5 eV of the Fermi level the density of states, per eV and atom and averaged over about 0.1 eV, is highest (2.09) at −1.25 eV. It stays above half of that from −1.58 to −1.02 eV, which reaches beyond those 1.5 eV. Within 1.5 eV of the Fermi level it is lowest (0.48) at −0.50 eV."]}, "run_times": {"this_property": ["Our DFT code, r²SCAN single point with density of states, 2 runs (8 atoms, 192 k-points, 1,260-point k-mesh for the density of states): 42 to 46 s each on 16 vCPUs (AMD EPYC).", "Of these, the runs added for the analysis of the shells (methods run: r²SCAN) used 12 vCPU-minutes.", "Of these, the runs added for the analysis of the Fermi level (methods run: r²SCAN) used 11 vCPU-minutes.", "A calculation may also rest on runs that weren't added for it."]}}